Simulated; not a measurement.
{"formula": "TeI3Br", "space_group": "Pmn2_1", "property": "relaxed structure and formation energy", "method": {"name": "r²SCAN+rVV10", "program": "dft", "known_error": "On crystals of molecules or chains in our tests, it missed measured formation enthalpies by 0.07 eV per atom and volumes by 3% on average. Its competing phases and elements may have used any of our builds. Put on one zero, their energies agreed within 0.13 meV per atom in nine of ten, but about one magnetic run in fifty ended in another state."}, "notes": ["The values with spin–orbit coupling rest on a further run, with no atom moved. All the others leave it out.", "The hull is built from a list of measured and predicted phases of these elements, in the same method. Most of those were relaxed by a learned potential and then loosely by DFT, which in a few left the potential's cell as it was.", "The cohesive energy is relative to free atoms, and not to free molecules.", "A label such as I1 counts that element's sites, in the structure's order.", "With spin–orbit coupling a gap in r²SCAN+rVV10 is usually too narrow, so it needn't be nearer the real one than the gap without."], "caution": "Some of these results are doubtful; see the notes after them.", "values": {"formation_energy_eV_per_atom": -0.144, "energy_above_hull_meV_per_atom": 54, "cohesive_energy_eV_per_atom": 1.81, "band_gap_eV": 1.29, "gap_is_direct": false, "least_direct_gap_eV": 1.53, "density_g_per_cm3": 4.73, "volume_Å3_per_atom": 41.27, "magnetic_order": "none", "formation_energy_with_spin_orbit_eV_per_atom": -0.14, "band_gap_with_spin_orbit_eV": 1.07, "least_direct_gap_with_spin_orbit_eV": 1.32, "dimensions_of_bonding": 0, "is_polar": true, "nearest_neighbours_Å": {"Te–Br": 2.56, "Te–I": 2.8}, "neighbours": {"Te": "1 Br at 2.56 Å and 3 I (2 at 2.80 and 1 at 3.19 Å)", "I1": "1 Te at 3.19 Å and 2 I at 3.26 Å", "I2": "1 Te at 2.80 Å and 1 I at 3.26 Å (Te–I–I 169°)", "Br": "1 Te at 2.56 Å"}, "lowest_mixture_of_other_formulas": [{"formula": "TeI4", "space_group": "Pnma", "share_of_atoms": 0.75, "formation_energy_eV_per_atom": -0.13, "structure_is_from": "the Materials Project"}, {"formula": "TeBr4", "space_group": "C2/c", "share_of_atoms": 0.25, "formation_energy_eV_per_atom": -0.4, "structure_is_from": "the Materials Project"}], "energy_above_that_mixture_meV_per_atom": 54}, "structure": {"cell": {"a": 10.312, "b": 8.964, "c": 4.465}, "sites": [["Te", "2a", 0, 0.1836, 0], ["I", "2a", 0, 0.8422, 0.1986], ["I", "4b", 0.2234, 0.1998, 0.353], ["Br", "2a", 0, 0.4633, 0.8791]], "relaxed_in": "r²SCAN+rVV10", "before_relaxation": {"source": "a calculated one from the Alexandria database", "space_group": "Pmn2_1", "cell": {"a": 9.362, "b": 9.556, "c": 6.411}, "sites": [["Te", "2a", 0, 0.1449, 0], ["I", "2a", 0, 0.8149, 0.0883], ["I", "4b", 0.2322, 0.1726, 0.2748], ["Br", "2a", 0, 0.4005, 0.8709]]}}, "notes_on_the_results": {"notes": ["DFT reaches this structure both by itself and after a learned potential has taken the relaxation's first steps. No distortion of lower symmetry was looked for, except any that an order of spins or orbitals brings, so the crystal may be unstable against one.", "The crystal's relaxation moved far from the starting structure.", "The strongest bonds, judged by their lengths, form separate TeI₃Br groups, and the shortest contact between those is I–I at 3.26 Å.", "The formation energy is relative to trigonal Te, solid I₂ and solid Br₂.", "Another structure of this formula, one from Alexandria in space group Pmn2_1 too but with its atoms arranged differently, lies 10 meV per atom above the crystal.", "No moments survive from a start with parallel spins.", "The band gap is indirect, from the zone-boundary point k = (0.5, 0.5, 0.5) to a point near k = (0, 0.5, 0.05). The least direct gap lies at a point near k = (0, 0.5, 0.14). Here k is in the reciprocal axes of the conventional cell.", "In our tests on crystals of molecules, so narrow a gap in r²SCAN+rVV10 was typically 25 to 40% narrower than HSE06's, which may itself be too narrow."]}, "run_times": {"relaxation_and_ground_state": ["The learned potential PET-MAD, first guess at the structure, which DFT may not use (10 atoms): 15 s on 4 vCPUs (AMD EPYC).", "r²SCAN+rVV10 single point, 3 runs (10 atoms): from 9 s (16 k-points) to 32 s (16 k-points, spin-polarised) on 4 vCPUs (Intel Xeon), summing to 66 s.", "r²SCAN+rVV10 relaxation, 6 runs (10 atoms): from 13 s (24 k-points, 2 steps) to 97 s (24 k-points, 17 steps) on 4 vCPUs (Intel Xeon), summing to 4.2 min.", "r²SCAN+rVV10 relaxation (10 atoms, 108 k-points, 7 steps): 38 s on 16 vCPUs (Intel Xeon).", "r²SCAN+rVV10 single point with band energies (10 atoms, 24 k-points, bands at 64 k-points): 24 s on 16 vCPUs (Intel Xeon).", "r²SCAN+rVV10 single point with band energies, 3 runs (10 atoms, 24 k-points): from 9 s (bands at 7 k-points) to 22 s (bands at 31 k-points) on 4 vCPUs (Intel Xeon), summing to 43 s.", "r²SCAN+rVV10+SOC single point with band energies, 2 runs (10 atoms, 16 k-points): 17 s (bands at 16 k-points) and 28 s (with a search for the band edges over many further k-points) on 16 vCPUs (Intel Xeon).", "Together these used 54 vCPU-minutes."]}}